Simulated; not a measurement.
{"formula": "La12RuIr6", "space_group": "R-3", "property": "orbital make-up of the electronic states", "method": {"name": "r²SCAN, with Löwdin's projections of the states", "program": "our DFT code", "known_error": "In our tests on 61 crystals, our DFT code and VASP agreed within 0.05 eV on a centre and 1 point on a share nine times in ten, but another choice of orbitals often changes a share by 10 to 60% of itself, and typically moves a centre by 0.1 eV, or by 0.3 for an early metal's d and 0.7 for a metal's p."}, "notes": ["Our DFT code projects the states on free atoms' orbitals, made orthogonal by Löwdin's method, and our own script averages over energy, so counts and shares are approximate.", "A shell's centre is the mean energy of the middle 80% of its filled states, over all its element's atoms, and its marks are the means around their 10% and 90% points. Its count includes its share of the bonds, so a formally empty shell has one too.", "Energies are from the Fermi level, and states are counted down to −12 eV, or −17 for La 5d. A shell may have gaps between its marks, so its centre is a mean and needn't be a level. Weight in a distant band can pull a mark far out, and the centre too.", "Densities of states are of both spins, and are converged to about 5%, except beside narrow peaks and in dips. Those at the Fermi level are averaged over about 0.1 eV, so beside a steep edge they take in its tail.", "The rest of the states lies in shells that aren't named, such as most elements' outer s, or in no orbital, as between the atoms. Most metals' empty p shells aren't projected on, so their neighbours' counts and shares take in part of that weight.", "The d shell of La is wide enough to take in part of the neighbours' states, so its weight in the filled states and at the Fermi level can be too high.", "The f shell of La is empty in the free atom, so its count is mixed in from other states, and its weight in the filled states and at the Fermi level depends much on the projection.", "These states are calculated without spin–orbit coupling, which would split Ir 5d."], "structure": {"cell": {"a": 12.803, "c": 12.198}, "sites": [["La", "18f", 0.022, 0.215, 0.3931], ["La", "18f", 0.0362, 0.2036, 0.8836], ["Ru", "3a", 0, 0, 0], ["Ir", "18f", 0.0451, 0.2637, 0.6494]], "relaxed_in": "r²SCAN", "starting_structure": "a calculated one from the Alexandria database"}, "values": {"filled_shells": {"La 5d": {"electrons_per_atom": 2.1, "centre_eV": -2.17, "lower_mark_eV": -3.5, "upper_mark_eV": -0.4}, "La 4f": {"electrons_per_atom": 0.2, "centre_eV": -2.24, "lower_mark_eV": -3.1, "upper_mark_eV": -0.5}, "Ru 4d": {"electrons_per_atom": 7.4, "centre_eV": -2.22, "lower_mark_eV": -3.1, "upper_mark_eV": -1.7}, "Ir 5d": {"electrons_per_atom": 8.0, "centre_eV": -2.61, "lower_mark_eV": -3.2, "upper_mark_eV": -2.1}}, "states_at_the_fermi_level_per_eV_per_atom": 0.52, "mean_states_per_eV_per_atom_in_ranges_from_the_fermi_level": {"−1.5 to 0 eV": 0.53, "−0.3 to 0 eV": 0.53, "0 to 0.3 eV": 0.7, "0 to 1.5 eV": 1.01}, "shares_at_the_fermi_level_percent": {"La 5d": 67, "Ir 5d": 6, "La 4f": 5, "Ru 4d": 1, "the rest": 21}, "states_at_the_fermi_level_per_eV_per_atom_of_its_element": {"La 5d": 0.56, "La 4f": 0.044, "Ru 4d": 0.094, "Ir 5d": 0.098}}, "ground_state": {"method": "r²SCAN", "program": "our DFT code", "energy_above_hull_meV_per_atom": 0, "magnetic_order": "none"}, "notes_on_the_results": {"notes": ["Within 1.5 eV of the Fermi level the density of states, per eV and atom and averaged over about 0.1 eV, is highest (1.48) at the upper end of that range. Within 1.5 eV of the Fermi level it is lowest (0.13) at −1.30 eV."]}, "run_times": {"this_property": ["Our DFT code, r²SCAN single point with density of states (19 atoms, 5×5×5 k-mesh, 8×8×8 k-mesh for the density of states): 75 s on 16 vCPUs (AMD EPYC)."]}}